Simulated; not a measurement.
{"formula": "CsZnPS4", "space_group": "P2_1/m", "property": "refractive index and optical absorption", "method": {"name": "r²SCAN+rVV10 by independent particles, moved to HSE06's gap, without excitons, local fields, phonons or spin–orbit coupling", "program": "dft", "known_error": "In our tests on 54 crystals with direct gaps over 1.2 eV, it missed the refractive index measured below the gap by 3% on average, while Abbe numbers were about a quarter too high, and absorption near the edge was often only half the measured."}, "notes": ["Local fields, which are strong in a molecule or a molecular ion, would lower the index most along its bonds, and can halve the birefringence.", "The onsets share the error of HSE06's gap. In our tests on 150 semiconductors to which it gave 1 to 4 eV, HSE06 missed the measured gap by 0.3 eV on average, and was up to about 1 eV too narrow in ionic ones.", "Coordinates of k are in the reciprocal axes of the conventional cell.", "The remaining notes are on the crystal's structure and ground state.", "The gap in r²SCAN+rVV10 is typically 20 to 30% too narrow, by our tests."], "structure": {"cell": {"a": 5.825, "b": 7.275, "c": 9.285, "beta": 108.27}, "sites": [["Cs", "2e", 0.2058, 0.25, 0.3829], ["Zn", "2e", 0.6537, 0.25, 0.822], ["P", "2e", 0.1458, 0.25, 0.7963], ["S", "2e", 0.8272, 0.25, 0.6179], ["S", "2e", 1.0389, 0.25, 0.986], ["S", "4f", 0.3528, 0.0252, 0.786]], "relaxed_in": "r²SCAN+rVV10", "starting_structure": "a calculated one from the Alexandria database"}, "values": {"refractive_index_at_long_wavelengths": 2.05, "electronic_permittivity": 4.19, "refractive_index_at_589_nm": 2.11, "refractive_index_at_589_nm_by_polarisation": {"along b": 2.05, "perpendicular to the ab plane": 2.06, "along a": 2.22}, "birefringence_at_long_wavelengths": 0.151, "birefringence_at_589_nm": 0.166, "abbe_number": 24, "onset_of_direct_absorption_at_1_per_μm_eV": 4.01, "onset_above_band_gap_eV": 0.6, "onset_of_direct_absorption_at_10_per_μm_eV": 4.88, "direct_absorption_at_589_nm_per_μm": 0, "efficiency_of_an_ideal_solar_cell_0.5_μm_thick_by_direct_absorption_percent": 0.2}, "ground_state": {"method": "r²SCAN+rVV10", "program": "dft", "energy_above_hull_meV_per_atom": 52, "magnetic_order": "none"}, "notes_on_the_results": {"notes": ["Every transition is moved up by 0.80 eV, which makes the least direct gap 3.53 eV, as in HSE06. The band gap in HSE06 is 3.41 eV, and without phonons nothing is absorbed between the two.", "The transition across r²SCAN+rVV10's least direct gap, at a point near k = (0.17, 0, −0.5), is weak: its Kane energy 2|p|²/m is 0.02 eV, as a mean over polarisations. The first transition at that point whose mean Kane energy is 1 eV or more lies 1.89 eV higher.", "Direct absorption that is under 1 per μm, but can still matter in a thick piece, begins at the least direct gap of 3.53 eV.", "Some polarisation reaches 1 per μm at 3.91 eV, and at 4.15 eV all of them do, a spread of 0.24 eV. The first polarisation lies along b and the last at 12° from c, 90° apart.", "Up to 11 eV, the mean ε₂, smoothed by 0.1 eV, has peaks of 4.2 at 5.9 eV, 7.8 at 7.1 eV and 8.9 at 8.7 eV."]}, "run_times": {"this_property": ["HSE06 single point with band energies (14 atoms, 24 k-points, bands at 5 k-points): 21 s on 16 vCPUs (Intel Xeon).", "r²SCAN+rVV10 single point with independent-particle optics (14 atoms, 54 k-points, 118 bands, k·p interpolation between the k-points): 1.7 min on 4 vCPUs (Intel Xeon).", "r²SCAN+rVV10 single point with independent-particle optics (14 atoms, 54 k-points, 1 k-point for the optics, 30 empty bands): 54 s on 4 vCPUs (Intel Xeon).", "Together these used 16 vCPU-minutes."]}}